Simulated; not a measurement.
{"formula": "Mn3Sn(PO4)6", "space_group": "P1", "property": "electric field gradients and quadrupole couplings", "method": {"name": "r²SCAN+U (U = 1.7 eV on Mn)", "program": "dft", "known_error": "In our tests on 74 crystals, none a known magnet or with a U, 83 quadrupole couplings lay typically 10% from the measured ones, but small ones can be far off, and in four salts with nearly degenerate d orbitals Fe's Mössbauer splittings were mostly 1.6 to 3 times too large."}, "notes": ["The gradients are for atoms at rest. Vzz is the tensor's principal value of largest size. A coupling is the size of eQVzz/h, for the isotope's tabulated quadrupole moment Q (Stone, IAEA, INDC(NDS)-0833, 2021). A site's number counts its element's sites in the structure's order.", "Spin–orbit coupling is left out, which can move the gradients at and beside Sn. In our tests it moved some heavy elements' by next to nothing, and Bi's in Bi₂Se₃ by over half.", "The gradients are those of the magnetic state, whose order, uneven filling of the orbitals or slight distortion can give a site a gradient or an asymmetry that the structure's symmetry forbids. Where it makes a site's atoms differ, the largest is given. An NQR line leaves out the hyperfine field of that order, which would split it.", "The remaining notes are on the crystal's structure and ground state.", "In our tests on oxides, the gap in r²SCAN with a U missed measured ones by 0.5 eV on average, and was about as often too wide as too narrow.", "r²SCAN+U can choose the wrong magnetic order, or give one to a crystal that really has none."], "caution": "Some of these results are doubtful; see the notes after them.", "structure": {"cell": {"a": 8.186, "b": 8.209, "c": 8.637, "alpha": 61.69, "beta": 89.78, "gamma": 60.17}, "sites": [["Mn", "1a", 0, 0, 0], ["Mn", "1a", 0.2105, 0.577, 0.6297], ["Mn", "1a", 0.7126, 0.5916, 0.1074], ["Sn", "1a", 0.499, 0.018, 0.4697], ["P", "1a", 0.0955, 0.0883, 0.2974], ["P", "1a", 0.3173, 0.0859, 0.8084], ["P", "1a", 0.3974, 0.518, 0.3008], ["P", "1a", 0.6014, 0.503, 0.8111], ["P", "1a", 0.8303, 0.7826, 0.3029], ["P", "1a", 0.8966, 0.7922, 0.8056], ["O", "1a", 0.1029, 0.6681, 0.7878], ["O", "1a", 0.1143, 0.0637, 0.1301], ["O", "1a", 0.1531, 0.8698, 0.4726], ["O", "1a", 0.1675, 0.0214, 0.8473], ["O", "1a", 0.2029, 0.6993, 0.139], ["O", "1a", 0.2309, 0.1589, 0.3113], ["O", "1a", 0.2427, 0.3028, 0.7987], ["O", "1a", 0.3434, 0.1123, 0.6268], ["O", "1a", 0.36, 0.4883, 0.4824], ["O", "1a", 0.4576, 0.4433, 0.7907], ["O", "1a", 0.4735, 0.3077, 0.3016], ["O", "1a", 0.5144, 0.9013, 0.9676], ["O", "1a", 0.5446, 0.5864, 0.265], ["O", "1a", 0.5571, 0.7098, 0.635], ["O", "1a", 0.5862, 0.5347, 0.9748], ["O", "1a", 0.621, 0.9047, 0.3115], ["O", "1a", 0.7434, 0.9384, 0.6188], ["O", "1a", 0.8132, 0.3119, 0.8502], ["O", "1a", 0.8517, 0.9687, 0.1577], ["O", "1a", 0.8601, 0.6176, 0.2502], ["O", "1a", 0.8662, 0.6125, 0.9488], ["O", "1a", 0.8772, 0.9496, 0.8629], ["O", "1a", 0.8811, 0.2727, 0.2607], ["O", "1a", 0.9814, 0.6494, 0.4913]], "relaxed_in": "r²SCAN+U (U = 1.7 eV on Mn)", "starting_structure": "a calculated one from the Materials Project"}, "values": {"sites": {"Mn1": {"Vzz_1e21_V_per_m2": 0.76, "asymmetry": 0.96, "Vzz_axis": "towards a neighbouring O", "isotope": "55Mn", "quadrupole_coupling_size_MHz": 6.06, "highest_NQR_line_MHz": 1.61}, "Mn2": {"Vzz_1e21_V_per_m2": 1.13, "asymmetry": 0.63, "Vzz_axis": "towards a neighbouring O", "isotope": "55Mn", "quadrupole_coupling_size_MHz": 9.0, "highest_NQR_line_MHz": 2.53}, "Mn3": {"Vzz_1e21_V_per_m2": 0.98, "asymmetry": 0.46, "Vzz_axis": "towards a neighbouring O", "isotope": "55Mn", "quadrupole_coupling_size_MHz": 7.81, "highest_NQR_line_MHz": 2.26}, "Sn": {"Vzz_1e21_V_per_m2": 1.33, "asymmetry": 0.97}, "P1": {"Vzz_1e21_V_per_m2": 1.35, "asymmetry": 0.7}, "P2": {"Vzz_1e21_V_per_m2": 1.4, "asymmetry": 0.26}, "P3": {"Vzz_1e21_V_per_m2": 1.78, "asymmetry": 0.46}, "P4": {"Vzz_1e21_V_per_m2": 1.24, "asymmetry": 0.53}, "P5": {"Vzz_1e21_V_per_m2": 1.16, "asymmetry": 0.28}, "P6": {"Vzz_1e21_V_per_m2": 0.89, "asymmetry": 0.49}, "O1": {"Vzz_1e21_V_per_m2": 11.3, "asymmetry": 0.41, "isotope": "17O", "quadrupole_coupling_size_MHz": 7.0, "highest_NQR_line_MHz": 2.04}, "O2": {"Vzz_1e21_V_per_m2": 8.75, "asymmetry": 0.58, "isotope": "17O", "quadrupole_coupling_size_MHz": 5.41, "highest_NQR_line_MHz": 1.54}, "O3": {"Vzz_1e21_V_per_m2": 11.5, "asymmetry": 0.33, "isotope": "17O", "quadrupole_coupling_size_MHz": 7.13, "highest_NQR_line_MHz": 2.1}, "O4": {"Vzz_1e21_V_per_m2": 8.65, "asymmetry": 0.76, "isotope": "17O", "quadrupole_coupling_size_MHz": 5.36, "highest_NQR_line_MHz": 1.47}, "O5": {"Vzz_1e21_V_per_m2": 9.09, "asymmetry": 0.62, "isotope": "17O", "quadrupole_coupling_size_MHz": 5.62, "highest_NQR_line_MHz": 1.58}, "O6": {"Vzz_1e21_V_per_m2": 10.7, "asymmetry": 0.37, "isotope": "17O", "quadrupole_coupling_size_MHz": 6.6, "highest_NQR_line_MHz": 1.93}, "O7": {"Vzz_1e21_V_per_m2": 11.1, "asymmetry": 0.34, "isotope": "17O", "quadrupole_coupling_size_MHz": 6.86, "highest_NQR_line_MHz": 2.01}, "O8": {"Vzz_1e21_V_per_m2": 11.0, "asymmetry": 0.28, "isotope": "17O", "quadrupole_coupling_size_MHz": 6.78, "highest_NQR_line_MHz": 2.0}, "O9": {"Vzz_1e21_V_per_m2": 11.2, "asymmetry": 0.28, "isotope": "17O", "quadrupole_coupling_size_MHz": 6.93, "highest_NQR_line_MHz": 2.05}, "O10": {"Vzz_1e21_V_per_m2": 10.8, "asymmetry": 0.28, "isotope": "17O", "quadrupole_coupling_size_MHz": 6.68, "highest_NQR_line_MHz": 1.98}, "O11": {"Vzz_1e21_V_per_m2": 10.4, "asymmetry": 0.33, "isotope": "17O", "quadrupole_coupling_size_MHz": 6.44, "highest_NQR_line_MHz": 1.89}, "O12": {"Vzz_1e21_V_per_m2": 9.79, "asymmetry": 0.61, "isotope": "17O", "quadrupole_coupling_size_MHz": 6.06, "highest_NQR_line_MHz": 1.71}, "O13": {"Vzz_1e21_V_per_m2": 8.85, "asymmetry": 0.61, "isotope": "17O", "quadrupole_coupling_size_MHz": 5.48, "highest_NQR_line_MHz": 1.55}, "O14": {"Vzz_1e21_V_per_m2": 11.3, "asymmetry": 0.25, "isotope": "17O", "quadrupole_coupling_size_MHz": 7.0, "highest_NQR_line_MHz": 2.08}, "O15": {"Vzz_1e21_V_per_m2": 9.44, "asymmetry": 0.61, "isotope": "17O", "quadrupole_coupling_size_MHz": 5.84, "highest_NQR_line_MHz": 1.65}, "O16": {"Vzz_1e21_V_per_m2": 10.6, "asymmetry": 0.41, "isotope": "17O", "quadrupole_coupling_size_MHz": 6.57, "highest_NQR_line_MHz": 1.91}, "O17": {"Vzz_1e21_V_per_m2": 11.3, "asymmetry": 0.2, "isotope": "17O", "quadrupole_coupling_size_MHz": 7.0, "highest_NQR_line_MHz": 2.08}, "O18": {"Vzz_1e21_V_per_m2": 9.13, "asymmetry": 0.62, "isotope": "17O", "quadrupole_coupling_size_MHz": 5.65, "highest_NQR_line_MHz": 1.59}, "O19": {"Vzz_1e21_V_per_m2": 11.1, "asymmetry": 0.53, "isotope": "17O", "quadrupole_coupling_size_MHz": 6.84, "highest_NQR_line_MHz": 1.96}, "O20": {"Vzz_1e21_V_per_m2": 11.4, "asymmetry": 0.32, "isotope": "17O", "quadrupole_coupling_size_MHz": 7.05, "highest_NQR_line_MHz": 2.08}, "O21": {"Vzz_1e21_V_per_m2": 11.4, "asymmetry": 0.5, "isotope": "17O", "quadrupole_coupling_size_MHz": 7.06, "highest_NQR_line_MHz": 2.03}, "O22": {"Vzz_1e21_V_per_m2": 11.3, "asymmetry": 0.23, "isotope": "17O", "quadrupole_coupling_size_MHz": 6.97, "highest_NQR_line_MHz": 2.07}, "O23": {"Vzz_1e21_V_per_m2": 9.32, "asymmetry": 0.52, "isotope": "17O", "quadrupole_coupling_size_MHz": 5.77, "highest_NQR_line_MHz": 1.65}, "O24": {"Vzz_1e21_V_per_m2": 12.1, "asymmetry": 0.27, "isotope": "17O", "quadrupole_coupling_size_MHz": 7.48, "highest_NQR_line_MHz": 2.21}}}, "ground_state": {"method": "r²SCAN+U", "program": "dft", "energy_above_hull_meV_per_atom": 87, "magnetic_order": "antiferromagnetic", "kind_of_order_is_decided_in_this_method": false}, "notes_on_the_results": {"notes": ["By Löwdin's projections, Mn1's d orbitals hold 4.88 electrons, and dxy + dx²−y² − (dxz + dyz)/2 − dz² is +0.01, with z along the axis of Vzz; Mn2's d orbitals hold 4.85 electrons, and dxy + dx²−y² − (dxz + dyz)/2 − dz² is +0.01, with z along the axis of Vzz; Mn3's d orbitals hold 4.87 electrons, and dxy + dx²−y² − (dxz + dyz)/2 − dz² is +0.02, with z along the axis of Vzz. These counts move charge from anions to cations, so they compare only between sites with like neighbours, and to about 0.03 electron. A positive imbalance makes Vzz more positive, but uneven p orbitals, which aren't counted, often outweigh it.", "Where the asymmetry is near 1, Vzz's sign and axis say little.", "The remaining notes are on the crystal's structure and ground state.", "The crystal's relaxation began in space group R3 with 34 atoms in the primitive cell, and didn't keep that symmetry.", "The magnetic order is undecided, since the lowest states are too close to rank with confidence.", "Against the structure on which the magnetic orders were first compared, the lowest one's relaxation shifts atoms by up to 0.20 Å.", "The magnetic order is in doubt, since the runs that ranked the orders may have filled the orbitals differently.", "The electrons with a U may settle in several states, and this is the lowest that a search found in this cell.", "The ground state's band edges weren't searched for again with spin–orbit coupling, so its gap with that may be too wide."]}, "run_times": {"this_property": ["r²SCAN+U single point with electric field gradients (68 atoms, 108 k-points, spin-polarised): 3.6 min on 32 vCPUs (AMD EPYC).", "r²SCAN+U single point (68 atoms, 108 k-points, spin-polarised): 4.0 min on 32 vCPUs (AMD EPYC).", "Together these used 4.1 vCPU-hours."]}}